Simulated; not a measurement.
{"property": "capture of carriers at a defect's level", "host": "Hf₀.₅Zr₀.₅O₂ in hafnia's polar orthorhombic form, with Hf and Zr in alternate (001) planes", "formula": "HfZrO4", "space_group": "Pc", "defect": "an interstitial O next to an interstitial O", "symbol": "O_i–O_i", "level": "(+3/+2)", "series": ["Capture at the levels of O_i–O_i in Hf₀.₅Zr₀.₅O₂ in hafnia's polar orthorhombic form, with Hf and Zr in alternate (001) planes", "Capture at the (+3/+2) level of O_i in Hf₀.₅Zr₀.₅O₂ in hafnia's polar orthorhombic form, with Hf and Zr in alternate (001) planes, alone and with a neighbouring defect"], "method": "Every value is calculated by DFT, and not measured, in our plane-wave PAW DFT code. Each is under its method's name: the screened hybrid HSE06; DD-r²SCAN, which is r²SCAN with a share of 1/ε∞ = 0.205 of unscreened exact exchange; the middle-range hybrid HISS; or plain r²SCAN, whose gap is too narrow. The cell has 144 sites, on r²SCAN's lattice, with one mean-value k-point and smooth cutoffs centred on 510 eV (HSE06 and HISS) and 540 eV (DD-r²SCAN and r²SCAN). Each charge's start came from a search of many sites, shapes and spins in r²SCAN and HSE06, on an earlier build. HSE06 relaxed those starts. To find two states that a downhill path joins, one charge's structure is then given the other charge and relaxed. Each method relaxed both states at those spins, and followed each along the line through the minima, with closed shells kept unpolarised. Lower electronic states were searched for at both minima's structures, and not at the other points. The points take a looser SCF tolerance than the default, which moved a test's energy by under 0.2 meV. Where the carrier leaves its orbital on the defect, the difference of the two curves is extended as a straight line. Levels have Kumagai and Oba's correction (Phys. Rev. B 89, 195205), and count from that method's own band edges. The ions beyond the cell are added, as a second vibration that a point charge displaces, to the relaxation energies, Huang–Rhys factors, light, barriers and cross-sections. Cross-sections follow Alkauskas, Yan and Van de Walle (Phys. Rev. B 90, 075202), on each method's anharmonic curves. All take HSE06's electron–phonon coupling with the bands within 26 meV of the edge, uncorrected for the cell's charge, and a point charge's Sommerfeld factor at HSE06's harmonic mean mass. That analysis is by our own code. There is no spin–orbit coupling, dispersion term, vibrational entropy or narrowing of the gap by vibrations.", "lab_check": {"result": "This kind missed most of the marks that were set before it was compared with measurements. Only its levels passed. The figures are HSE06's, mostly for Si, Ge and GaN, and no gate oxide or silicon nitride was checked.", "levels": "Passed in HSE06 and DD-r²SCAN, and missed in the other two. 55 of 57 were found, and missed by 0.13 eV on average (10% of the gap), and by up to 0.67. DD-r²SCAN's missed by 0.13, HISS's by 0.18 and r²SCAN's by 0.28. Differences within a host missed by 0.14 eV, which is 90% of their mean size, though those over 0.2 eV had the right sign in 93% of pairs. The only three in oxides (Ga₂O₃ and ZnO) were all about 0.4 eV too shallow (34 to 71% of their depth). HSE06's gaps of GaN and AlN are 8% too narrow, and the other hybrids' 5 to 16% too wide. Oxides' gaps may be further off.", "relaxation_energies": "Missed. 20 were too large by 0.17 eV on average (53% of the measured mean), as an offset and not a factor, and the other hybrids' were larger still. In GaN about 0.07 eV of that comes from how the measured ones are defined. Changes within a host were good to 28%, and those over 0.1 eV had the right sign in 96% of pairs. Ten phonon energies were 37% too low, largely as they leave out the ions beyond the cell.", "light": "Missed. All 16 energies were too low, by 0.45 eV on average (17%; DD-r²SCAN's missed by 12% and HISS's by 11%) and by up to 1.3 in ZnO, though changes over 0.2 eV within a host all had the right sign. Ten widths in GaN were within 11% on average, but their order was unreliable.", "cross_sections": "Missed badly. 30 of 44 got a value. The 16 that release under three times their relaxation energy were off by a median factor of 10, and by up to 10⁵. The other 14 were off by a median factor of about 6,000, and by up to 10¹⁰ or more, nearly all too low, as were all 7 at attractive centres.", "barriers": "Missed. The cross-sections' own had a value for only 11, which missed by 0.02 eV on average, or as much as their size. Of the 16 classical barriers on the curves, 8 were under 0.1 eV, and the rest were 0.12 to 2.3 eV. So a high barrier or a small cross-section here doesn't show that the real capture is slow."}, "known_error": "A random sample, of 69 levels of 25 defects, was repeated in HSE06 in a cell about twice as large, at one k-point. In gaps over 2 eV the levels moved by 0.3% of the gap on average, the relaxation energies by 1.5% of their mean and the barriers by 5% of theirs. In narrower gaps those were 1.3%, 7% and 27%, the last mostly in a few cases. Cross-sections typically moved under twofold, but at worst by over 10⁵ (in Ge). By the later, fuller set of those repeats, about one in nine distances between the minima, and one in seven Huang–Rhys factors, moved by 10% or more. Searching 26 crossings in all coordinates changed their barriers by about 20% of their mean, and lowered 5 by over 0.1 eV. In a small cell, VASP's HSE06 repeated 172 sums of the two relaxation energies to 0.3% of their mean in the wider gaps, and to 0.5% in the narrower. In one more it ended in another electronic state, and was 55% higher. A barrier that rests on an extended curve is rough. Searching 61 defects again, with three times the random moves, found a lower state at 7 of their 183 stable charges (4%).", "definitions": "Q is the mass-weighted distance along the straight line from the higher charge's minimum (x = 0) to the lower's (x = 1). A charge's relaxation energy is its energy at the other's structure above its own minimum. Its phonon energy is from the cell's curvature along Q about that minimum, and its Huang–Rhys factor counts the phonons in its relaxation. A barrier on the curves is the least classical energy at which the two states meet, with the carrier at its band's edge. Tunnelling or a crossing off the line can make a real activation energy far lower, and a repulsive centre's field adds to it. Marcus's is (released − λ)²/4λ, for the mean relaxation energy λ, where the two are within twofold. A capture is inverted if it releases more than the final charge's relaxation energy. Light's energies are vertical ones, between the level and that band's edge. They're given where they lie in the gap and both charges keep the carrier on the defect, and don't show that it glows. A width is at half height, for a Gaussian. It takes one vibration along the line for all those in the cell, and so is narrower than they would give wherever soft and stiff ones both take part. A cross-section is for direct capture by many phonons alone, into one final structure, and is the coefficient over √(3kT/m), with the density-of-states mass. It leaves out capture through excited or hydrogen-like states, other vibrations, Auger capture and light, so a real one can be far larger. The carrier is taken to be in its band, though many oxides trap holes by themselves. A host's atom between the sites, with an empty site beside it, has sometimes just swung aside by about 1 Å, with its bonds whole. A small v is a vacancy.", "notes_with_values_in_HSE06_unless_they_name_another_method": ["In this host HSE06 traps a hole with no defect, about 0.35 eV from its band's edge. So a defect binds one only by as much as its level is deeper than that.", "Some of these results are doubtful; see the notes after them."], "band_gap_eV": {"HSE06": 5.62, "DD-r²SCAN": 6.33, "HISS": 6.49, "r²SCAN": 4.47}, "level_above_valence_band_eV": {"HSE06": 0.49, "DD-r²SCAN": 0.79, "HISS": 0.91, "r²SCAN": -0.17}, "distance_between_the_minima_u½Å": {"HSE06": 2.93, "DD-r²SCAN": 2.95, "HISS": 2.95, "r²SCAN": 2.77}, "longest_move_of_an_atom_Å": {"HSE06": 0.26, "DD-r²SCAN": 0.27, "HISS": 0.26, "r²SCAN": 0.28}, "part_of_each_relaxation_energy_from_ions_beyond_the_cell_eV": 0.29, "states": [{"charge": 3, "net_spin_μB": 1, "structure_in_HSE06": "One O lies between the sites, with 1 O at 1.44 Å, 2 Hf at 2.09 to 2.22 Å and 1 Zr at 2.40 Å. One O lies between the sites, with 1 O at 1.43 Å, 1 Hf at 2.05 Å and 1 Zr at 2.20 Å. One O lies 0.85 Å from a 3-fold site of O, with 1 O at 1.30 Å and 2 Zr at 2.19 Å. A 3-fold site of O is empty, 1.42 Å from the O, 1.24 Å from the O and 1.99 Å from the O. Of the host's other atoms, these have drawn apart: Zr–O from 2.16 to 2.92 Å.", "relaxation_is_a_rough_one_from_an_extended_curve_in": "HSE06, DD-r²SCAN and r²SCAN", "relaxation_energy_eV": {"HSE06": 1.28, "DD-r²SCAN": 1.33, "HISS": 1.49, "r²SCAN": 1.01}, "phonon_energy_meV": {"HSE06": 31, "DD-r²SCAN": 31, "HISS": 33, "r²SCAN": 27}, "Huang_Rhys_factor": {"HSE06": 36.0, "DD-r²SCAN": 37.0, "HISS": 40.0, "r²SCAN": 30.0}}, {"charge": 2, "net_spin_μB": 0, "structure_in_HSE06": "One O lies between the sites, with 1 O at 1.44 Å, 2 Hf at 2.09 to 2.23 Å and 1 Zr at 2.39 Å. One O lies between the sites, with 1 O at 1.43 Å, 1 Hf at 2.04 Å and 1 Zr at 2.19 Å. One O lies 0.90 Å from a 3-fold site of O, with 1 O at 1.43 Å, 2 Zr at 2.10 to 2.14 Å and 1 Hf at 2.74 Å. A 3-fold site of O is empty, 1.42 Å from the O, 1.26 Å from the O and 1.96 Å from the O.", "relaxation_energy_eV": {"HSE06": 1.48, "DD-r²SCAN": 1.54, "HISS": 1.63, "r²SCAN": 1.22}, "phonon_energy_meV": {"HSE06": 37, "DD-r²SCAN": 38, "HISS": 39, "r²SCAN": 35}, "Huang_Rhys_factor": {"HSE06": 36.0, "DD-r²SCAN": 36.0, "HISS": 38.0, "r²SCAN": 30.0}}], "electron_capture": {"reaction": "O_i–O_i(+3) + e⁻ → O_i–O_i(+2)", "centre": "attractive", "energy_released_eV": {"HSE06": 5.13, "DD-r²SCAN": 5.54, "HISS": 5.59, "r²SCAN": 4.64}, "barrier_rests_on_an_extended_curve_in": "HSE06, DD-r²SCAN, HISS and r²SCAN", "barrier_on_the_curves_eV": {"HSE06": "over 2.5", "DD-r²SCAN": "over 2.5", "HISS": "over 2.5", "r²SCAN": "over 2.5"}, "Marcus's_barrier_eV": {"HSE06": "over 2.5", "DD-r²SCAN": "over 2.5", "HISS": "over 2.5", "r²SCAN": "over 2.5"}, "emitted_light_eV": {"HSE06": 3.64, "DD-r²SCAN": 4.0, "HISS": 3.96, "r²SCAN": 3.42}, "its_width_at_0_K_eV": {"HSE06": 0.56, "DD-r²SCAN": 0.58, "HISS": 0.59, "r²SCAN": 0.52}, "doubts_on_the_cross_section": "In HSE06 the capture releases over three times its relaxation energy, where one vibration gives far too little, and other routes usually take over. An attractive centre often captures much faster through its hydrogen-like states.", "direct_multiphonon_cross_section_at_300_K_cm²": {"HSE06": "under 1e-24", "DD-r²SCAN": "under 1e-24", "HISS": "under 1e-24", "r²SCAN": "under 1e-24"}, "in_HSE06": {"coupling_eV_per_u½Å": 0.023, "coupling_taken_at": "O_i–O_i(+3)", "Sommerfeld_factor_at_300_K": 28.0}}, "hole_capture": {"reaction": "O_i–O_i(+2) + h⁺ → O_i–O_i(+3)", "centre": "repulsive", "energy_released_eV": {"HSE06": 0.49, "DD-r²SCAN": 0.79, "HISS": 0.91, "r²SCAN": -0.17}, "barrier_rests_on_an_extended_curve_in": "DD-r²SCAN and r²SCAN", "barrier_on_the_curves_eV": {"DD-r²SCAN": 0.07, "HISS": 0.07}, "Marcus's_barrier_eV": {"HSE06": 0.14, "DD-r²SCAN": 0.07, "HISS": 0.07, "r²SCAN": 0.37}, "absorbed_light_that_frees_the_carrier_eV": {"HSE06": 1.98, "DD-r²SCAN": 2.33, "HISS": 2.54, "r²SCAN": 1.05}, "direct_multiphonon_cross_section_at_300_K_cm²": {"HSE06": 7.2e-21, "DD-r²SCAN": 1.3e-19, "HISS": 1.1e-19, "r²SCAN": "under 1e-24"}, "its_range_among_the_hybrids_in_decades": 1.3, "in_HSE06": {"coupling_eV_per_u½Å": 0.011, "coupling_taken_at": "O_i–O_i(+3)", "Sommerfeld_factor_at_300_K": 0.00048, "coefficient_at_300_K_cm³_per_s": 5.3e-14, "cross_section_cm²": {"150 K": 8.4e-23, "450 K": 6.6e-20}, "its_activation_energy_near_300_K_eV": 0.16}}, "agreement_between_methods": {"the_level_lies": {"in the gap's lower half": "HSE06, DD-r²SCAN and HISS", "outside the gap": "r²SCAN"}, "the_lower_barrier_on_the_curves_is": {"the hole's": "HSE06, DD-r²SCAN, HISS and r²SCAN"}, "the_electron's_capture_is": {"inverted": "HSE06, DD-r²SCAN, HISS and r²SCAN"}, "the_hole's_capture_is": {"not inverted": "HSE06, DD-r²SCAN, HISS and r²SCAN"}, "range_of_λ_among_the_hybrids_as_percent_of_its_mean": 12}, "atoms_in_HSE06": {"orbital_that_takes_the_carrier": "By Löwdin's projections at x = 0.5 and one k-point, which can make like atoms differ, it has 41% on O4 (mostly p) and 33% on O3 (mostly p), and 3% on the half of the atoms that is furthest from the defect.", "bonds_and_near_distances_that_change_most_Å_from_+3_to_+2": ["Hf3–O4 3.085 → 2.797", "Hf2–O3 2.978 → 2.736", "Zr2–O4 2.924 → 2.716", "O4–O3 1.297 → 1.427", "O7–Hf4 2.321 → 2.234", "O3–Zr1 2.189 → 2.102"], "columns": "atom | place at x = 0, in Å from the defect's middle | move to x = 1, in Å | moments at x = 0 and 1, in μB | Bader charges likewise", "nearest_atoms": ["O1 | -0.38 0.02 1.53 | 0.01 0.01 0.00 | 0.00 0.00 | -0.69 -0.70", "O2 | 1.21 -0.12 -0.09 | 0.02 -0.02 0.01 | 0.00 0.00 | -0.69 -0.69", "O3 | -0.86 -0.01 -1.61 | -0.15 0.18 0.11 | 0.39 0.00 | -0.43 -0.73", "O4 | -1.41 -0.18 -2.77 | 0.23 -0.03 -0.09 | 0.44 0.00 | -0.40 -0.71", "O5 | 2.61 -0.40 0.06 | 0.02 -0.01 0.02 | 0.00 0.00 | -0.75 -0.76", "O6 | -1.24 0.09 2.68 | 0.00 0.00 -0.01 | 0.00 0.00 | -0.76 -0.76", "Hf1 | 0.88 -1.76 1.09 | 0.00 -0.01 0.00 | 0.00 0.00 | 2.76 2.75", "Hf2 | -1.91 1.27 0.86 | 0.01 0.00 -0.02 | 0.00 0.00 | 2.75 2.76", "Zr1 | -2.15 -1.77 -1.50 | 0.06 0.14 -0.01 | 0.00 0.00 | 2.72 2.74", "Zr2 | 0.91 1.29 -1.75 | -0.08 -0.05 0.01 | 0.01 0.00 | 2.71 2.73", "O7 | -0.59 2.32 -0.40 | 0.02 0.08 0.04 | 0.01 0.00 | -1.39 -1.39", "O8 | 1.50 -0.63 2.82 | 0.00 -0.01 0.01 | 0.00 0.00 | -1.34 -1.34", "Zr3 | 0.61 1.16 3.40 | 0.00 -0.01 0.00 | 0.00 0.00 | 2.75 2.75", "O9 | 2.09 2.21 -0.38 | -0.02 -0.02 -0.02 | 0.00 0.00 | -1.36 -1.36", "O10 | -0.01 0.11 -4.99 | 0.01 -0.01 -0.08 | 0.02 0.00 | -1.36 -1.36", "Hf3 | 0.92 -1.57 -4.25 | -0.04 0.03 0.04 | 0.00 0.00 | 2.79 2.80", "Hf4 | 0.92 3.50 0.91 | 0.00 -0.01 -0.01 | 0.00 0.00 | 2.79 2.79"]}, "curves_in_HSE06": {"columns": "x | Q in u½Å | the cell's energy in eV above its own minimum, of O_i–O_i(+3) | of O_i–O_i(+2). Brackets mark a point that the curve leaves out, as one charge's electrons are changing their state there or before it, and a dash one that wasn't obtained.", "points": ["-1.51 | -4.44 | 2.625 | (5.652)", "-1.16 | -3.41 | 1.439 | 4.253", "-0.79 | -2.32 | 0.622 | 3.095", "-0.38 | -1.10 | 0.135 | 2.034", "0.00 | 0.00 | 0.000 | 1.197", "0.25 | 0.73 | 0.061 | 0.719", "0.50 | 1.47 | 0.248 | 0.338", "0.75 | 2.20 | 0.554 | 0.088", "1.00 | 2.93 | (0.874) | 0.000", "1.32 | 3.87 | (1.045) | 0.148", "1.64 | 4.81 | – | 0.595", "1.99 | 5.83 | – | 1.375", "2.39 | 7.01 | – | 2.531"]}, "host_crystal": {"primitive_cell_Å": ["0.0000 5.0511 0.0000", "-0.0077 0.0000 5.0781", "5.2654 0.0000 -0.0080"], "supercell_matrix": [[-2, 1, -1], [1, -2, -1], [-1, -2, 1]], "nearest_image_Å": 12.5, "means_over_directions_in_r²SCAN": {"optical_permittivity": 4.88, "static_permittivity": 23.6, "mean_longitudinal_optical_phonon_meV": 83}, "masses_of_one_band_and_valley_in_HSE06": {"electron": {"density_of_states": 1.8, "harmonic_mean": 1.8}, "hole": {"density_of_states": 2.5, "harmonic_mean": 1.7}}}, "notes_on_the_results": {"notes_with_values_in_HSE06_unless_they_name_another_method": ["O_i–O_i(+3) is never the lowest charge (a negative U), by at least 0.34 eV: +4 and +2 are equal at 0.84 eV from the valence band's edge.", "In r²SCAN the level lies outside the gap, so one of the two charges would give up its carrier to a band.", "With no defect, this host traps two holes in HSE06 as an O–O bond, and this level is little deeper than that, if at all. "]}, "run_times": ["HSE06 relaxation and search for lower electronic states in our DFT code, 3 runs (146 atoms): 29 to 40 s each on one H100.", "HSE06 in our DFT code: both charges' relaxations, the points of both curves, and the searches for lower electronic states (146 atoms): 232 s on one H100.", "HSE06 relaxation of the perfect supercell, and band edges in the primitive cell, in our DFT code (144 atoms): 24 s on one H200.", "HSE06 electron–phonon couplings with the band edges in our DFT code (146 atoms): 98 s on one H100.", "DD-r²SCAN in our DFT code: both charges' relaxations, the points of both curves, and the searches for lower electronic states (146 atoms): 277 s on one H100.", "DD-r²SCAN relaxation of the perfect supercell, and band edges in the primitive cell, in our DFT code (144 atoms): 24 s on one H200.", "HISS in our DFT code: both charges' relaxations, the points of both curves, and the searches for lower electronic states (146 atoms): 297 s on one H100.", "HISS relaxation of the perfect supercell, and band edges in the primitive cell, in our DFT code (144 atoms): 34 s on one H200.", "r²SCAN in our DFT code: both charges' relaxations, the points of both curves, and the searches for lower electronic states (146 atoms): 1,286 s on 32 vCPUs (AMD EPYC 9755).", "r²SCAN relaxation of the perfect supercell, and band edges in the primitive cell, in our DFT code (144 atoms): 17 s on 32 vCPUs (AMD EPYC)."]}